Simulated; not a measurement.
{"formula": "YMg5Pd2", "space_group": "Immm", "property": "optical response and colour of a metal", "method": {"name": "r²SCAN", "program": "dft", "known_error": "In our tests on 21 metals, its reflectance near 633 nm missed the measured one by 4 percentage points in the median, but by 19 to 28 in copper, TiN and AuAl₂, and in an earlier test by 38 in VN."}, "notes": ["The spectrum is that of independent particles, without local fields or spin–orbit coupling. The free electrons' damping isn't calculated, but taken as 0.1 eV. The transitions between bands are smeared by 0.1 eV, and their lifetimes, which would smooth peaks and dips, are left out.", "A reflectance is a flat surface's at normal incidence, and the colour is that of its mirror reflection in daylight. They and ε are means over polarisations. The film is free-standing and has that mean ε, and the sunlight is AM1.5G. The sphere is far smaller than the wavelength, and a value for a range is a mean over photon energy.", "The lowest plasmon is taken as the first energy at which ε₁ rises through zero with an ε₂ under 2, or under 5 if that zero is sharp. The strongest peak of energy loss can lie far higher. Over 8 eV ε₁ often grazes zero, so the plasmon can be many eV wide, and another zero could have counted. Its energy hasn't been tested against measurement."], "structure": {"cell": {"a": 4.125, "b": 8.294, "c": 9.848}, "sites": [["Y", "2a", 0, 0, 0], ["Mg", "2d", 0.5, 0, 0.5], ["Mg", "8l", 0, 0.1848, 0.3392], ["Pd", "4j", 0.5, 0, 0.2257]], "relaxed_in": "r²SCAN", "starting_structure": "a calculated one from the Alexandria database"}, "values": {"unscreened_plasma_energy_of_free_electrons_eV": 5.4, "least_unscreened_plasma_energy_over_polarisations_eV": 5.09, "polarisation_of_plasmon_and_onset": "none, as they are those of the mean ε", "lowest_plasmon_eV": 10.28, "interband_onset_eV": null, "reflectance_percent": {"450 nm": 65, "550 nm": 71, "633 nm": 76, "650 nm": 76}, "permittivity_at_633_nm": {"ε1": -15, "ε2": 9.9}, "interband_ε2": {"0.5 eV": 109, "0.75 eV": 59, "1 eV": 35, "1.25 eV": 23, "1.5 eV": 16, "2 eV": 9.0, "3 eV": 5.9, "5 eV": 3.0}, "plasmonic_quality_−ε1/ε2_at_633_nm": 1.5, "colour_CIELAB": {"L*": 88, "a*": 1, "b*": 5, "C*": 5}, "sunlight_absorbed_by_an_opaque_piece_percent": 23, "daylight_through_a_10_nm_film_percent": 38, "width_of_hyperbolic_range_eV": 0.0, "absorption_of_a_small_sphere_in_water_um2_per_um3": {"400 to 700 nm": 26, "700 to 1350 nm": 3.0}, "mean_interband_ε2_from_800_to_2500_nm": 42}, "ground_state": {"method": "r²SCAN", "program": "dft", "energy_above_hull_meV_per_atom": 48, "magnetic_order": "none"}, "notes_on_the_results": {"notes": ["The free electrons' plasma energy is 5.40 eV (5.6 along a, 5.1 along b and 5.5 along c). With the transitions between bands, the lowest plasmon lies at 10.28 eV, where the mean ε₁ rises through zero and ε₂, with the free electrons' part, is 0.85.", "The mean ε₂ of the transitions between bands is already over 1 at 0.3 eV, the lowest energy that is looked at, so no onset is given. A clear window, in which it stays under 1 just above the plasmon, is looked for only where the plasmon lies under 5 eV.", "At 633 nm, by axis, ε is −16 + 11i along a, −9.1 + 10i along b and −19 + 8.2i along c. Depending on the polarisation, it reflects 77% along a, 66% along b and 85% along c, a contrast of 19 points.", "The absorption of a small sphere of it in water has no strong, clear peak between 0.5 and 5 eV, but rises to 178 μm² per μm³ by 5 eV. The sphere's plasmon needs ε₁ near −3.5 and a small ε₂."]}, "run_times": {"this_property": ["r²SCAN single point with independent-particle optics (8 atoms, 432 k-points, 216-point k-mesh for the optics, 115 bands, k·p interpolation between the k-points): 86 s on 4 vCPUs (AMD EPYC)."]}}